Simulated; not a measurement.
{"title": "A matched pair for the selective deposition of HfO₂: HfCp₂Cl₂, with no inhibitor, on Cu(111) and on ZrO₂", "precursor": "HfCp₂Cl₂ [dichlorobis(cyclopentadienyl)hafnium]", "series": ["Selective deposition: each precursor, with no inhibitor, on two surfaces. The first is bare Cu(111), and the second is hydroxylated monoclinic ZrO₂(-111), with 4.5 bridging OH per nm²", "Selective deposition: HfCp₂Cl₂ [dichlorobis(cyclopentadienyl)hafnium], with no inhibitor, on two surfaces. The first is bare Cu(111), and the second is each member in turn"], "method": "Plane-wave PAW DFT, on periodic slabs. Learned potentials quenched any glass and proposed the poses and paths, and r²SCAN+rVV10 refined the lowest, so it gives the structures, bond lengths and charges. The other functionals' energies are single points on those structures, with hybrids only where the slab has a gap. A lower pose or path may exist, and only a few sorts of first reaction were searched.", "known_errors": "Such calculations failed our test of whether they predict a measured selectivity. A kinetic rule, which we fixed beforehand, turned their energies into a call of growth on one surface, on the other, or with no selectivity. It was right for 22 of 50 published cases (44%), where always saying “no selectivity” is right for 25. Of the 25 selective cases it got 6 and had 3 backwards, and it called 9 of the other 25 selective. Where all the functionals agreed it was right for 19 of 38. On 24 further cases it got 11, as does that same guess. This tests the slabs, the energies and that rule together, and says nothing of any one energy's accuracy. The simpler comparisons of rates that are given here weren't tested themselves, and neither they nor the methods' agreement should be read as a forecast of whether or where a film grows. Each surface is one small, ideal patch, which is taken to stay as it is. A rate is that of the most reactive site that was found, however scarce, so a face with few such sites can seem as reactive as one with many. Steps, grain boundaries, dirt, later reactions, the precursor's decomposition in the gas and the growth of nuclei are left out, so a ratio of first steps' rates isn't a film's selectivity. This method's transition states missed our check against measurements: r²SCAN+rVV10 put 18 of 19, mostly of small molecules on silicon and metals, lower against the gas than experiments do, and was off by 0.38 eV on average (76% of their mean size, or 3.7 decades in a rate at 250 °C), and rev-vdW-DF2 by 0.30 eV (59%). A second check judged r²SCAN+rVV10's mean errors by pass marks that we fixed beforehand. Its measurements are mostly of small molecules, and its desorptions mostly of weakly bound ones, near 200 K. The 55 free-energy barriers to desorption from metals were 22% off, mostly too high, which passes, but is no better than guessing one value for all (rev-vdW-DF2 was 30% off, mostly too low, and misses). Without Au and Ag r²SCAN+rVV10's error is 32%, which would miss. The 31 on bare oxides and graphite were 18% off, which passes (rev-vdW-DF2 was 29% off, and misses). The 20 prefactors of desorption were 1.5 decades off, mostly too high, which only just passes, but is no better than guessing one value for all. The 16 free-energy barriers to a first reaction on metals were 26% off, mostly too low, which misses (rev-vdW-DF2 was 26% off, mostly too low, and misses). The 14 free-energy barriers to a layer's decomposition on metals were 51% off, mostly too high, which misses, and is no better than guessing one value for all (rev-vdW-DF2 was 50% off, and misses). The worst was four times too high, in a perfect layer that left its fragments no free site, and 3 more layers gave no value. The 10 chances that a precursor reacts at a collision were 4.2 decades off, too high in 8, which misses, and is no better than guessing one value for all (rev-vdW-DF2 was 4.0 decades off, too high in 8, and misses). About half of those references are our estimates from the dose that saturates a face, whereas the calculation is for its best site. The 12 chances that H₂ or CH₄ reacts at a collision with a metal were 1.6 decades off, too high in 12, which passes (rev-vdW-DF2 was 1.0 decades off, too high in 10, and passes). The 43 full layers' densities were 27% off, which misses. On metals the outcome was right for 42 of 43 molecules that react on heating, and 18 of 27 that leave whole, which misses. Another 5 of its slowest cases hadn't ended. No rate was checked for a precursor of Mo, Ru or Hf, on a native oxide, or for any precursor on a layer.", "definitions": "Energies are electronic ones, in eV, with no zero-point term. A binding energy, a top and a reaction energy count from the surface and the molecule apart, and are negative where they lie lower. A reaction's top is its highest saddle, or what stands in for one, and its products may lie higher still. Its barrier is that top above the whole molecule's bound state, as it's given. No barrier was searched between that state and the gas or a path's start, so the desorption barrier is taken as the binding's size. A reaction's values are those of the site where its path was followed, and its product may lie lower at another. A table of the fastest reaction's rates takes each method's own fastest at each temperature. A star marks what is bound to the surface, and ·H a molecule or ligand that has taken up a hydrogen.", "rates": {"about": "Rates are by transition-state theory, from each named method's energies on r²SCAN+rVV10's structures, with a value for each temperature. The spread is the range of the methods' logarithms. rev-vdW-DF2 and optB88-vdW are close kin, so their agreement shows little. Gases are ideal, with their translation, rigid rotation, symmetry number and spin. Calculated vibrations are r²SCAN+rVV10's harmonic ones, of the whole molecule and of the surface's light atoms that it engages. A small imaginary one counts as real, and any under 50 cm⁻¹ is raised to that. Estimated vibrations come from a rule of ours, which turns a gas's rigid motions into soft vibrations and is fitted to calculated ones, so their prefactors are only typical ones. On 919 calculated states, most of them outside that fit, it misses the free energy's thermal part by 12% on average (about 13-fold in a rate at 280 °C), and by far more with bulky ligands, so it's shifted to match a like calculated state where there is one. Every site is taken to cover 0.2 nm², to match the calculated one, to ignore its neighbours and to trap each molecule that strikes it while it's empty. Desorption follows from that by detailed balance. “At once” marks a constant over kT/h, about 10¹³ s⁻¹, where this theory fails and no spread is given. A reaction's rate is how fast an unreacted site is converted for good, if that were its only reaction. A product can fall back until its by-product leaves, or until a further step uses it up, which is assumed to take a second. Only the time that a site spends unreacted is counted, so a rate can exceed that step's. An H atom that splits off an arriving molecule on a metal is assumed not to return. The rate includes the wait for a molecule, so it can't exceed the collisions, and methods that all reach that limit may still differ on the barrier. Tunnelling, other conformers and a weakly bound molecule's free gliding are left out, so the spread isn't the whole error. These are single steps on an ideal face, and not rates of growth.", "celsius": [150, 250, 350], "pressures_Pa": {"precursor": 10}}, "surfaces": {"Cu(111)": {"is": "bare Cu(111)", "work_function_eV": {"r²SCAN+rVV10": 4.93}}, "ZrO₂": {"is": "hydroxylated monoclinic ZrO₂(-111), with 4.5 bridging OH per nm²", "note": "Every OH bridges two Zr, whereas half of those on the like face of HfO₂ are terminal, so the two differ in their sites as well as their cation.", "slab's_band_edges_from_the_vacuum_eV": {"r²SCAN+rVV10": {"highest_filled": -6.52, "lowest_empty": -2.09}, "HSE06-D3(BJ)": {"highest_filled": -7.22, "lowest_empty": -1.67}}}}, "precursor_on_the_clean_surfaces": {"Cu(111)": {"cell": "0.88 nm², 64 atoms before the gas, 4×4 k-points and 510 eV", "whole_molecule": {"held_by": "1 bond between its Cl and the face's Cu", "shortest_distances_Å": {"its Cl to the face's Cu": 2.51}, "bader_charge_of_the_bound_molecule_e": -0.02, "binding_energy_eV": {"r²SCAN+rVV10": -1.0, "rev-vdW-DF2": -0.75, "optB88-vdW": -0.94, "spread": "0.25 eV (25%)"}, "vibrations": "calculated", "desorption": {"log10_prefactor_per_second_at_250_C": 17.2, "log10_rate_constant_per_second": {"r²SCAN+rVV10": [6.4, 8.5, 9.9], "rev-vdW-DF2": [9.3, 10.9, 11.9], "optB88-vdW": [7.2, 9.1, 10.4], "spread": [2.9, 2.4, 2.0]}}}, "fastest_reaction_by_r²SCAN+rVV10_at_250_C": {"equation": "HfCp₂Cl₂ → C₁₀H₉Cl₂Hf* + H*, by C–H scission", "doubts": ["Some of these results are doubtful; see the notes after them."], "sort": "scission of one of its C–H bonds", "lengths_at_its_top_Å": {"C–H, parting": 1.64}, "bader_charge_of_the_gas's_atoms_at_its_end_e": -0.86, "barrier_eV": {"r²SCAN+rVV10": 1.09, "rev-vdW-DF2": 1.4, "optB88-vdW": 1.6, "spread": "0.51 eV (47%)"}, "top_eV": {"r²SCAN+rVV10": 0.1, "rev-vdW-DF2": 0.65, "optB88-vdW": 0.67, "spread": "0.57 eV (570%)"}, "vibrations": "calculated", "log10_prefactor_per_second_at_250_C": 12.1, "notes_on_the_results": {"doubts": ["By r²SCAN+rVV10 at 250 °C its H could return within a second, so its rate holds only if that H is carried off."]}}, "other_reactions": [{"equation": "HfCp₂Cl₂ → Hf(C₅H₅)₂Cl* + Cl*", "r²SCAN+rVV10": {"top_eV": -0.71}, "notes_on_the_results": {"doubts": ["At 250 °C its product mostly falls back."]}}, {"equation": "HfCp₂Cl₂ → Hf(C₅H₅)Cl₂* + C₅H₅*", "doubts": ["Some of these results are doubtful; see the notes after them."], "r²SCAN+rVV10": {"top_eV": -0.19}, "notes_on_the_results": {"doubts": ["At 250 °C its product mostly falls back.", "A stretch of its way has no located saddle, and a higher one may lie there.", "One of its bonds parts where no saddle was located, so its saddle is that of another stage.", "On its path the molecule comes near its periodic image, so the values include that contact."]}}]}, "ZrO₂": {"cell": "1.33 nm², 126 atoms before the gas, 1×1 k-points and 540 eV", "doubts": ["Some of these results are doubtful; see the notes after them."], "whole_molecule": {"held_by": "1 bond between its Hf and the face's O, 1 bond between its Cl and the face's Zr and 2 hydrogen bonds between its Cl and the face's H", "shortest_distances_Å": {"its Hf to the face's O": 2.11, "its Cl to the face's Zr": 2.67, "its Cl to the face's H": 2.19}, "its_most_stretched_bond": "Hf–Cl, by 13%", "bader_charge_of_the_bound_molecule_e": -0.02, "binding_energy_eV": {"r²SCAN+rVV10": -1.6, "rev-vdW-DF2": -1.35, "optB88-vdW": -1.61, "HSE06-D3(BJ)": -1.99, "ωB97M-V": -1.76, "spread": "0.64 eV (40%)"}, "vibrations": "calculated", "desorption": {"log10_prefactor_per_second_at_250_C": 18.2, "log10_rate_constant_per_second": {"r²SCAN+rVV10": [0.3, 3.8, 6.1], "rev-vdW-DF2": [3.4, 6.3, 8.2], "optB88-vdW": [0.2, 3.7, 6.0], "HSE06-D3(BJ)": [-4.3, 0.0, 2.9], "ωB97M-V": [-1.6, 2.2, 4.8], "spread": [7.7, 6.3, 5.3]}}}, "fastest_reaction_by_r²SCAN+rVV10_at_250_C": {"equation": "O–H* + HfCp₂Cl₂ → O–Hf(C₅H₅)Cl₂* + CpH", "doubts": ["Some of these results are doubtful; see the notes after them."], "sort": "exchange of its C₅H₅ with the face's O–H", "lengths_at_its_top_Å": {"O–H, parting": 1.35, "H–C, forming": 1.3, "Hf–O, forming": 1.96}, "barrier_eV": {"r²SCAN+rVV10": 1.14, "rev-vdW-DF2": 1.18, "optB88-vdW": 1.15, "HSE06-D3(BJ)": 1.15, "ωB97M-V": 1.45, "spread": "0.31 eV (27%)"}, "top_eV": {"r²SCAN+rVV10": -0.46, "rev-vdW-DF2": -0.17, "optB88-vdW": -0.46, "HSE06-D3(BJ)": -0.84, "ωB97M-V": -0.32, "spread": "0.67 eV (146%)"}, "reaction_energy_with_the_by_product_in_the_gas_eV": {"r²SCAN+rVV10": -1.73, "rev-vdW-DF2": -1.52, "optB88-vdW": -1.73, "HSE06-D3(BJ)": -2.09, "ωB97M-V": -1.76, "spread": "0.57 eV (33%)"}, "desorption_barrier_of_the_by_product_eV": "The products lie under 0.1 eV higher apart than where the path ended, which may be a strained state.", "vibrations": "calculated", "log10_prefactor_per_second_at_250_C": 13.6, "notes_on_the_results": {"doubts": ["A stretch of its way has no located saddle, and a higher one may lie there.", "A path with a saddle 1.09 eV lower was passed over, for its poorer product or its other stages."]}}, "other_reactions": [{"equation": "HfCp₂Cl₂ → Hf(C₅H₅)₂Cl* + Cl*", "doubts": ["Some of these results are doubtful; see the notes after them."], "r²SCAN+rVV10": {"top_eV": -1.51}, "notes_on_the_results": {"doubts": ["At 250 °C its product mostly falls back.", "Its reaction energy is that of a lower form of the product, to which no way was calculated."]}}, {"equation": "O–H* + HfCp₂Cl₂ → O–Hf(C₅H₅)₂Cl* + HCl", "r²SCAN+rVV10": {"reaction_energy_with_the_by_product_in_the_gas_eV": -0.63}, "notes_on_the_results": {"doubts": ["No path was found."]}}], "notes_on_the_results": {"doubts": ["The face has rearranged under the bound molecule, in that 1 of its Zr–O bonds parted. The binding includes that, and no barrier to it was searched for."]}}}, "comparison": {"about": "These are calculated steps on ideal slabs, and no forecast of whether or where a film grows, even where the methods agree. A rule that we built on such steps called 22 of 50 published cases of selective deposition rightly (44%), where always saying “no selectivity” gets 25. What follows comes from the same states as the rates above. The precursor's uptake is how often an empty site gains it for at least a second. Where the bound molecule stays that long, every collision is assumed to count, less any that a calculated saddle before that state turns back. Otherwise it's the collisions times the chance of its likeliest reaction that leaves its central atom there. It has a range where a product can fall back or carry that atom off, or where the whole molecule, if it ignored its neighbours, would fill most sites but leaves within a second, as the further step that uses that state up takes a second or no time. Where r²SCAN+rVV10 has a by-product leave within that second, its calculated exit is the further step, and gives no range.", "log10_of_the_precursor's_uptake_on_Cu(111)_over_that_on_ZrO₂": {"r²SCAN+rVV10": ["-3.1 to 0.0", "-5.3 to 0.0", "-4.9 to 0.1"], "rev-vdW-DF2": ["-9.6 to -2.7", "-10.7 to -1.5", "-9.8 to -1.3"], "optB88-vdW": ["-9.2 to -2.0", "-10.6 to -2.5", "-9.5 to -2.6"], "spread": [6.5, 5.4, 4.9]}, "at_250_C": "By r²SCAN+rVV10, on Cu(111) the precursor is taken up by reacting (HfCp₂Cl₂ → C₁₀H₉Cl₂Hf* + H*, by C–H scission), at about 10^-1 s⁻¹, or at about 10^4 s⁻¹ if the product of another path (HfCp₂Cl₂ → Hf(C₅H₅)₂Cl* + Cl*), which can fall back, is used up at once. On Cu(111) that holds only if the H that it loses doesn't return, which is unlikely unless it reacts further, as the step is uphill in free energy even with that H gone as H₂. On ZrO₂ the precursor is taken up by reacting (O–H* + HfCp₂Cl₂ → O–Hf(C₅H₅)Cl₂* + CpH), at about 10^4 s⁻¹. On ZrO₂ part of that reaction's way has no calculated top, so the rate may be too high. Its calculated uptake is left undecided between the two by r²SCAN+rVV10, but at least tenfold faster on ZrO₂ by rev-vdW-DF2 and optB88-vdW."}, "run_times": {"about": "Measured hours of all the calculations that this pair draws on, most of which other records share. A card is a GPU.", "programs": ["dft", "dft", "PET-MAD-S 1.6.0", "dft-python", "simple-dftd3 1.7"], "r²SCAN+rVV10": {"core_hours": 1225.84}, "rev-vdW-DF2": {"core_hours": 37.78}, "optB88-vdW": {"core_hours": 33.51}, "HSE06-D3(BJ)": {"core_hours": 49.51, "card_hours": 0.01}, "ωB97M-V": {"core_hours": 185.76, "card_hours": 0.02}, "searches, and other runs": {"core_hours": 298.57, "card_hours": 0.13}}}